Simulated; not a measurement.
{"formula": "Ti8CoSb2", "space_group": "C2/m", "property": "magnetic ground state among collinear orders", "method": {"name": "r²SCAN", "program": "dft", "known_error": "On metals of V to Ni other than oxides and halides in our tests, it told rightly whether a magnet has a net moment or is an antiferromagnet in 82 of 96, made strong magnets' net moments 14% too large on average, and gave moments to 13 of 22 that have no magnetic order. Its competing phases and elements may have used any of our builds. Put on one zero, their energies agreed within 0.13 meV per atom in nine of ten, but about one magnetic run in fifty ended in another state."}, "notes": ["The moments are spins alone, and a site's is that within a sphere whose radius is about 0.4 of its atom's shortest bond.", "A label such as Ti1 counts that element's sites, in the structure's order.", "The values with spin–orbit coupling rest on a further run, with no atom moved and the spins started along c. All the others leave it out.", "r²SCAN puts the magnetic metals Cr, Fe and Co too low in energy beside many of their compounds, so one that has been made can seem unstable, most of all where that element is among its competing phases.", "Plain r²SCAN's moments in the antiferromagnetic metals that we tested were about right where the measured ones are large, but 1 to 2 μB too high where those are about 2 μB or less. Plain r²SCAN also gives moments, small or large, to many metals that have no magnetic order."], "caution": "Some of these results are doubtful; see the notes after them.", "values": {"magnetic_order": "antiferromagnetic", "kind_of_order_is_decided_in_this_method": true, "net_moment_μB_per_formula_unit": 0.0, "site_moments_μB": {"Ti1": [0.06, -0.06], "Ti2": [0.41, -0.41], "Ti3": [0.64, -0.64], "Ti4": [0.33, -0.33], "Co": [1.49, -1.49], "Sb": [0.04, -0.04]}, "with_spin_orbit": {"sizes_of_spin_moments_μB": {"Ti": {"from": 0.05, "to": 0.64}, "Co": 1.48}}, "without_it_on_the_same_k_points": {"sizes_of_spin_moments_μB": {"Ti": {"from": 0.05, "to": 0.64}, "Co": 1.49}}, "list_of_orders": [{"order": "the ground state's order (spins opposed in none of the Ti3–Ti3 pairs at 2.89 Å, all at 4.40 Å, all of the Co–Ti3 pairs at 4.48 Å and none at 5.29 Å)", "energy_meV_per_magnetic_atom": -44}, {"order": "spins opposed in none of the Ti3–Ti3 pairs at 2.89 Å, none at 4.40 Å, all of the Co–Ti3 pairs at 4.48 Å and all at 5.29 Å", "energy_meV_per_magnetic_atom": -30}, {"order": "spins opposed in all of the Ti3–Ti3 pairs at 2.89 Å, all at 4.40 Å, none of the Co–Ti3 pairs at 4.48 Å and none at 5.29 Å (0.5 μB on Ti)", "energy_meV_per_magnetic_atom": -8.8}, {"order": "parallel spins", "energy_meV_per_magnetic_atom": 0}]}, "structure": {"cell": {"a": 15.078, "b": 4.661, "c": 5.319, "beta": 91.75}, "sites": [["Ti", "4i", 0.0817, 0, 0.5747], ["Ti", "4i", 0.1572, 0, 0.1123], ["Ti", "4i", 0.2672, 0, 0.6548], ["Ti", "4i", 0.4568, 0, 0.7318], ["Co", "2a", 0, 0, 0], ["Sb", "4i", 0.3478, 0, 0.1881]], "relaxed_in": "r²SCAN", "starting_structure": "a calculated one from the Alexandria database"}, "ground_state": {"method": "r²SCAN", "program": "dft", "energy_above_hull_meV_per_atom": 95}, "notes_on_the_results": {"notes": ["By their coarse meshes of k-points, the list's energies can be several meV off.", "Spins are parallel out to 4.66 Å, and opposed in all of the Co–Co pairs at 5.32 Å and in all at 7.07 Å.", "This is the lowest state found from 14 collinear starts. The list's distances and energies, per Co, are from rougher runs with fewer k-points, on the structure relaxed from parallel spins. With the two compared states relaxed and with the full k-points, this state lies 53 meV per Co below parallel spins. The list leaves out further states, from −1.8 up."]}}